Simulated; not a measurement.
{"property": "core-level binding energies and their shifts (XPS)", "surface": "amorphous Ta₂O₅ with 4.7 OH per nm²", "species": "What this step leaves on the surface.", "step": "Later ligand exchange, on amorphous Ta₂O₅ with 4.7 OH per nm²: first Ti(NMe₂)₄ binds at O–H and loses NMe₂ as HNMe₂; and in this step the grafted group loses NMe₂ as HNMe₂ to another O–H", "equation": "O–H* + O–Ti(NMe₂)₃* → (O)₂Ti(NMe₂)₂* + HNMe₂", "notation": "A star marks what is bound to the surface. The atoms before a grafted atom count the surface's hydrogens that its ligands have taken, and it may be bonded to more. NMe₂ is dimethylamido.", "molecules": ["Ti(NMe₂)₄, tetrakis(dimethylamido)titanium (TDMAT)", "HNMe₂, dimethylamine"], "structure_from": "r²SCAN+rVV10 in our DFT code relaxed it, after a search with a learned potential. In that functional the step's energy is -0.18 eV, where a negative one is downhill. That doesn't show that the step occurs, and the product may have lower forms.", "series": ["Core levels after a step on several surfaces: first Ti(NMe₂)₄ binds at X–H and loses NMe₂ as HNMe₂; and in this step the grafted group loses NMe₂ as HNMe₂ to another X–H, changing the surface", "Core levels after a step on amorphous Ta₂O₅ with 4.7 OH per nm²: first M(NMe₂)₄ binds at O–H and loses NMe₂ as HNMe₂; and in this step the grafted group loses NMe₂ as HNMe₂ to another O–H, changing the central atom M", "Core levels after a step on amorphous Ta₂O₅ with 4.7 OH per nm²: first TiL₄ binds at O–H and loses L as HL; and in this step the grafted group loses L as HL to another O–H, changing the ligand L", "Core levels after a step on amorphous Ta₂O₅ with 4.7 OH per nm²: Ti(NMe₂)₄ loses one NMe₂ after another, the first as it arrives from the gas, changing the number of ligands already lost"], "slab": "The slab was cut from a glass that the learned potential PET-MAD-S 1.6 quenched from the melt, and that r²SCAN+rVV10 relaxed to zero stress. Its lower part is held, and carries three split water molecules. That potential placed the water, and annealed the slab, and r²SCAN+rVV10 then chose among several forms. Here its cell has 66 O, 24 Ta, 22 H, Ti, 4 C and 2 N in all, on 1.27 nm², which makes 0.79 of the added species per nm². This is one patch of 1.3 nm² of one glass, whose sites differ from each other and from other patches'. The clean face is metastable, as a rearranged form of a slab of 102 atoms lies about 1.0 eV lower in r²SCAN+rVV10.", "definition": "A binding energy is the energy that takes one electron out of that atom's core shell, with the other electrons relaxed and the nuclei held, as in the main line of an X-ray photoelectron spectrum (XPS). It counts from the clean face's vacuum level, with the substrate's own lines held where they are on the clean face, as spectra are aligned in practice. A measured spectrum counts from the sample's Fermi level, and so lies several eV lower, so it's the distances between the lines here, the substrate's included, that compare with one. A shift is this line less the other, so that a positive one is a higher binding energy. Its initial-state part is the change in the depth of the shell's Kohn–Sham level without a hole, and its final-state part is the rest, which is negative where the hole is better screened. Satellites, multiplets and vibrations are left out.", "method": "Plane-wave PAW DFT in VASP 6.6.1, in r²SCAN, HSE06 and PBEsol, all on that one structure, with a cutoff of 450 eV, real-space projectors, Gaussian smearing of 0.05 eV, the Γ point, and the Coulomb kernel cut off across the vacuum. The PAW files are O, Ta_pv, H, Ti_sv, C and N_GW. Each energy is the difference of two self-consistent total energies, with and without the hole (ΔSCF). The hole is spherical and has no spin, and the rest of the core is frozen. The runs have no spin. The electron leaves the slab. Our own classical correction turns the thin slab, with a hole in every cell, into a thick solid with one hole. It treats the hole as a charge in a layered dielectric (after Komsa and Pasquarello, Phys. Rev. Lett. 110, 095505, 2013), whose permittivity is the slab's own answer to a field in r²SCAN. With a hole the bands' fillings are held, with few or no empty bands, so VASP's warnings of too few bands and of their order are expected. The energy is minimised until a step gains under 3 meV, or for at most 16 steps (twice, if those still gain over 30), in PBEsol from the ground state's orbitals, and then in each other functional from the last one's. That aims at the state which grows out of the ground state, though where the hole pulls an empty level down, electrons can drift into it. Charges are Bader's, from critic2, and count the hole's own. They're only a rough guide to a shift, since a hole makes its atom's basin swell, and the border between two atoms of one element moves easily. So a species' gain of Bader electrons overstates what the hole draws from the slab, most of all where its atom is bonded to the surface. A bond here is a distance within about 0.4 Å of the sum of two covalent radii.", "scale": "The calculation gives only differences, so each functional is made to match one measured line of each element, which no shift depends on: Ti 2p3/2 at 453.8 eV from the Fermi level in titanium (as given by the X-Ray Data Booklet), with HSE06 made to match r²SCAN on TiCl4 gas instead; N 1s at 405.52 eV in NH3 gas (as given by Jana and Herbert, 2023); C 1s at 290.84 eV in CH4 gas (as given by Wang and Chong, 2025); O 1s at 539.9 eV in H2O gas (as given by Ozaki et al., 2016); Ta 4f7/2 at 21.6 eV from the Fermi level in tantalum (as given by the X-Ray Data Booklet), with HSE06 made to match r²SCAN on TaCl5 gas instead. ", "known_errors": "Our lab check was on OH, water and small molecules on oxides, half of them on TiO₂. r²SCAN missed 14 measured shifts between two lines of one element in one sample by 0.30 eV on average, or 11% of their mean size (HSE06 by 0.31 eV and PBEsol by 0.29 eV), and by 1.1 at most, and had the right sign in 14 of the 14 of 0.2 eV or more. It missed 4 distances between lines of unlike elements by 0.34 eV on average, or 0.16% (HSE06 by 0.26 eV and PBEsol by 0.53 eV), and by 0.5 at most. That met our own marks. It had no case like this one, with such a species on this sort of substrate, so these values' errors may be larger. A transition metal's own line in a compound is less sure: r²SCAN missed 6 measured shifts of Ti, Cr, Fe and Co between gases by 0.45 eV on average, or 18% (HSE06 by 0.30 eV). The scale of Ti and Ta is set in a metallic crystal, and carries over to other materials less well. On such scales r²SCAN's binding energies of gases were off from measurements by -0.1 to +0.1 eV for Sn, -1.2 to -0.3 eV for Ti, -1.1 to -0.3 eV for Cr, +0.3 to +0.4 eV for Fe and +0.2 to +0.9 eV for Co (at most 0.3%), and no other element was tested. A distance between such a line and another element's has that error too, and shifts between like compounds should be surer. On the molecules by which we chose the PAW files, r²SCAN's shifts differed on average from those of all-electron PySCF, whose whole core relaxes, by 0.09 eV for Ti (3%; 3 molecules; 0.10 eV in the final-state part alone), 0.04 eV for N (1%; 8 molecules; 0.02 eV in the final-state part alone), 0.05 eV for C (1%; 10 molecules; 0.03 eV in the final-state part alone), 0.03 eV for O (2%; 8 molecules; 0.05 eV in the final-state part alone) and 0.19 eV for Ta (6%; 3 molecules; 0.07 eV in the final-state part alone). In tests on a few insulators and semiconductors, a line moved by 0.03 eV on average and 0.16 at most with the holes twice as far apart, at the same coverage (21 holes, in PBEsol); by 0.03 eV on average and 0.10 at most with a thicker slab (9 holes, in PBEsol); by 0.01 eV on average and 0.08 at most with a finer k-mesh (15 holes, in PBEsol); by 0.03 eV on average and 0.13 at most with a cutoff of 600 eV and exact projectors (9 holes, in r²SCAN). Between our thin slabs of one compound, the distance of the substrate's own lines from each other varies by up to about 0.4 eV (0.7 in SrTiO₃). No shift of a surface species from a free molecule was checked against measurements, and such a one also has the error of the face's vacuum level. The lines are for this coverage, and include the field of the species in the other cells. In three PBEsol tests outside metals, a quarter of the coverage moved a line by 0.14 to 0.37 eV, or 14 to 27% of the species' change to the vacuum level. A line also depends on its structure: bonds 0.02 Å shorter moved one molecule's Hf 4f by 0.22 eV.", "substrate": {"about": "Its own lines are of a hole on one atom near the clean slab's middle, which is only 6 Å under its outermost atoms, moved by their initial-state shifts to the mean of that element's atoms there.", "binding_energy_eV": {"Ta 4f7/2": {"r²SCAN": 31.09, "HSE06": 31.19, "PBEsol": 30.48}, "O 1s": {"r²SCAN": 535.23, "HSE06": 535.32, "PBEsol": 535.34}}, "standard_deviation_of_those_atoms'_levels_in_r²SCAN_eV": {"Ta": 0.24, "O": 0.39}, "electronic_permittivity_in_the_slab's_middle_in_r²SCAN": 4.7, "change_of_the_vacuum_level_from_the_clean_face's_in_r²SCAN_eV": 0.03}, "lines": [{"line": "Ti 2p3/2", "atom": "Ti1", "which_is": "Ti in C4H12N2Ti, bonded to 2 N, and to 3 O of the surface", "atoms_like_it_with_itself": 1, "bond_lengths_ang": {"N": [1.88, 1.89], "surface O": [1.84, 2.0, 2.3]}, "height_over_the_clean_face's_outermost_heavy_atom_ang": -0.9, "binding_energy_eV": {"r²SCAN": 460.95, "HSE06": 460.97, "PBEsol": 460.64}, "shifts": [{"from": "free Ti(NMe2)4's Ti bonded to 4 N", "eV": {"r²SCAN": 0.38, "HSE06": 0.41, "PBEsol": 0.34}, "initial-state_part_in_r²SCAN_eV": 1.15, "final-state_part_in_r²SCAN_eV": -0.77}], "in_r²SCAN": {"bader_charge_without_and_with_the_hole_e": [2.12, 1.88], "species'_gain_of_bader_electrons_with_the_hole": 0.47, "correction_for_the_hole's_images_already_included_eV": 2.66}}, {"line": "N 1s", "atom": "N2", "which_is": "N in C4H12N2Ti, bonded to 2 C and Ti", "atoms_like_it_with_itself": 2, "bond_lengths_ang": {"C": [1.44, 1.45], "Ti": [1.89]}, "height_over_the_clean_face's_outermost_heavy_atom_ang": 0.3, "binding_energy_eV": {"r²SCAN": 402.32, "HSE06": 402.38, "PBEsol": 402.47}, "shifts": [{"from": "free Ti(NMe2)4's N bonded to 2 C and Ti", "eV": {"r²SCAN": -0.52, "HSE06": -0.52, "PBEsol": -0.52}, "initial-state_part_in_r²SCAN_eV": 0.43, "final-state_part_in_r²SCAN_eV": -0.95}], "in_r²SCAN": {"bader_charge_without_and_with_the_hole_e": [-1.24, -1.19], "species'_gain_of_bader_electrons_with_the_hole": 0.23, "range_of_the_like_atoms'_initial-state_shifts_from_this_one_eV": [0.0, 0.16], "correction_for_the_hole's_images_already_included_eV": 2.73}}, {"line": "C 1s", "atom": "C3", "which_is": "C in C4H12N2Ti, bonded to 3 H and N", "atoms_like_it_with_itself": 4, "bond_lengths_ang": {"H": [1.09, 1.1, 1.1], "N": [1.45]}, "height_over_the_clean_face's_outermost_heavy_atom_ang": 0.5, "binding_energy_eV": {"r²SCAN": 289.99, "HSE06": 290.01, "PBEsol": 289.94}, "shifts": [{"from": "free Ti(NMe2)4's C bonded to 3 H and N (the mean of 8 such atoms, at 290.83 eV in r²SCAN, which lie from 290.77 to 290.88)", "eV": {"r²SCAN": -0.84, "HSE06": -0.84, "PBEsol": -0.86}, "initial-state_part_in_r²SCAN_eV": 0.09, "final-state_part_in_r²SCAN_eV": -0.93}], "in_r²SCAN": {"bader_charge_without_and_with_the_hole_e": [0.32, -0.77], "species'_gain_of_bader_electrons_with_the_hole": 0.15, "range_of_the_like_atoms'_initial-state_shifts_from_this_one_eV": [-0.02, 0.14], "correction_for_the_hole's_images_already_included_eV": 2.76}}, {"line": "O 1s", "atom": "O4", "which_is": "surface O bonded to H and Ta, and to Ti of the species", "atoms_like_it_with_itself": 1, "bond_lengths_ang": {"H": [0.96], "Ta": [2.13], "species Ti": [2.0]}, "height_over_the_clean_face's_outermost_heavy_atom_ang": -2.1, "binding_energy_eV": {"r²SCAN": 536.35, "HSE06": 536.41, "PBEsol": 536.33}, "shifts": [{"from": "the substrate's own line", "eV": {"r²SCAN": 1.12, "HSE06": 1.1, "PBEsol": 0.99}, "initial-state_part_in_r²SCAN_eV": 0.16, "final-state_part_in_r²SCAN_eV": 0.96}], "in_r²SCAN": {"bader_charge_without_and_with_the_hole_e": [-1.29, -0.81], "correction_for_the_hole's_images_already_included_eV": 2.46}}, {"line": "O 1s", "atom": "O5", "which_is": "surface O bonded to 2 Ta", "atoms_like_it_with_itself": 1, "bond_lengths_ang": {"Ta": [1.88, 1.93]}, "height_over_the_clean_face's_outermost_heavy_atom_ang": -1.9, "binding_energy_eV": {"r²SCAN": 534.94, "HSE06": 534.95, "PBEsol": 535.04}, "shifts": [{"from": "the substrate's own line", "eV": {"r²SCAN": -0.29, "HSE06": -0.36, "PBEsol": -0.3}, "initial-state_part_in_r²SCAN_eV": -0.33, "final-state_part_in_r²SCAN_eV": 0.04}], "in_r²SCAN": {"bader_charge_without_and_with_the_hole_e": [-1.15, -0.71], "correction_for_the_hole's_images_already_included_eV": 2.41}}, {"line": "O 1s", "atom": "O6", "which_is": "surface O bonded to 2 Ta, and to Ti of the species", "atoms_like_it_with_itself": 1, "bond_lengths_ang": {"Ta": [1.88, 2.12], "species Ti": [2.3]}, "height_over_the_clean_face's_outermost_heavy_atom_ang": -3.2, "binding_energy_eV": {"r²SCAN": 535.18, "HSE06": 535.23, "PBEsol": 535.25}, "shifts": [{"from": "the substrate's own line", "eV": {"r²SCAN": -0.05, "HSE06": -0.08, "PBEsol": -0.09}, "initial-state_part_in_r²SCAN_eV": 0.01, "final-state_part_in_r²SCAN_eV": -0.06}], "in_r²SCAN": {"bader_charge_without_and_with_the_hole_e": [-1.21, -0.75], "correction_for_the_hole's_images_already_included_eV": 2.36}}, {"line": "O 1s", "atom": "O7", "which_is": "surface O bonded to Ta, and to Ti of the species", "atoms_like_it_with_itself": 1, "bond_lengths_ang": {"Ta": [1.91], "species Ti": [1.84]}, "height_over_the_clean_face's_outermost_heavy_atom_ang": -1.0, "binding_energy_eV": {"r²SCAN": 534.45, "HSE06": 534.46, "PBEsol": 534.57}, "shifts": [{"from": "the substrate's own line", "eV": {"r²SCAN": -0.78, "HSE06": -0.85, "PBEsol": -0.77}, "initial-state_part_in_r²SCAN_eV": -0.68, "final-state_part_in_r²SCAN_eV": -0.1}], "in_r²SCAN": {"bader_charge_without_and_with_the_hole_e": [-1.12, -0.71], "correction_for_the_hole's_images_already_included_eV": 2.53}}], "agreement_of_the_functionals": {"shifts_whose_sign_they_agree_on": 6, "shifts_whose_sign_they_disagree_on": 0, "other_shifts_within_0.1_eV_of_zero_in_one_or_more": 1, "their_mean_span": "0.06 eV, or 11% of the shifts' mean size"}, "clean_face's_top_atoms'_binding_energies_in_r²SCAN_eV": ["O bonded to H and Ta, 1.2 Å deep: 535.55", "O bonded to H and Ta, 0.3 Å deep: 537.35", "O bonded to H and 2 Ta, 1.8 Å deep: 536.95", "O bonded to 2 Ta, 3.0 Å deep: 535.31", "O bonded to 3 Ta, 2.8 Å deep: 535.59"], "structure": {"about": "In Å, with z along the outward normal. The atoms with lines are numbered, and the rest of the species and the slab's nearest atoms follow.", "cell_ang": [[11.128, 0.0, 0.0], [-0.443, 11.412, 0.0], [0.0, 0.0, 25.0]], "atoms": ["Ti1 0.00 0.00 0.00", "N2 -1.43 0.07 1.24", "C3 2.52 -0.40 1.43", "O4 -0.76 -1.45 -1.16", "O5 2.56 3.48 -1.01", "O6 0.14 0.59 -2.22", "O7 0.64 1.73 -0.04", "N 1.36 -1.01 0.80", "C 1.40 -2.46 0.90", "H 3.44 -0.74 0.94", "H 2.47 0.69 1.35", "H 2.58 -0.67 2.49", "H 0.55 -2.91 0.38", "H 1.38 -2.78 1.95", "H 2.31 -2.86 0.43", "C -2.40 1.12 1.05", "C -1.78 -0.85 2.29", "H -3.38 0.71 0.75", "H -2.09 1.81 0.26", "H -2.54 1.70 1.97", "H -1.00 -1.61 2.41", "H -1.91 -0.33 3.25", "H -2.73 -1.37 2.07", "H -1.43 -2.06 -0.85", "Ta -1.15 -0.50 -3.02", "Ta 1.28 2.31 -1.73", "Ta 3.14 5.32 -0.96", "O -2.07 -2.40 -3.19", "H 5.56 10.19 0.72", "O 2.99 9.37 -1.81", "O 2.82 0.89 -1.72", "O 5.28 9.28 0.54", "O 1.45 5.90 -1.55", "O 5.13 4.38 -0.83", "O 3.06 5.35 0.95", "O 0.00 3.70 -2.05", "O 3.92 5.11 -2.79", "O -2.72 0.30 -2.06", "O -1.51 0.53 -4.53", "H 5.30 3.69 -0.19", "O 1.87 2.56 -3.67", "O 4.07 7.09 -0.80", "O 0.07 -1.71 -4.06", "Ta 4.70 8.77 -1.19", "O 2.52 -0.76 -4.15", "H 3.59 5.91 1.53", "Ta 5.34 3.88 -2.84"]}, "run_times": ["the ground state of a slab in VASP, in PBEsol and then r²SCAN and then HSE06, with its answer to a field (119 atoms): 1,927 s on 16 vCPUs (Intel Xeon).", "a core hole of a slab in VASP, in PBEsol and then r²SCAN and then HSE06, 7 runs (119 atoms): 1,002 to 1,414 s each on 16 vCPUs (Intel Xeon)."]}